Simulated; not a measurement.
{"formula": "KEuP3O9", "space_group": "P-6c2", "property": "effective masses", "method": {"name": "r²SCAN without spin–orbit coupling or phonons, as the bare bands' conductivity masses, averaged over each edge's carriers at 300 K", "program": "The DFT code and BoltzTraP2 26.3.1", "known_error": "We have no test on magnets or on bands as narrow as its holes', whose masses depend strongly on the functional, and whose real carriers often hop as small polarons."}, "notes": ["A carrier's mass is the harmonic mean over directions.", "The distance to the next band is the least at one k-point, among the states within 0.1 eV of the edge.", "A density-of-states mass is that of one band with both spins which would hold as many carriers.", "Spin–orbit coupling on its heavy atoms can change the masses markedly.", "The moments are held in their order, which a real crystal may have lost at 300 K. Another order, even of nearly the same energy, can halve or double a heavy mass.", "Values are capped at 50 mₑ. A heavier mass is only rough, and the interpolation's noise can make it far too light.", "r²SCAN puts europium's filled 4f states too high, so the holes here may be theirs where a real crystal's aren't.", "The remaining notes are on the crystal's structure and ground state.", "r²SCAN can make the volume of a compound of divalent Eu 5% too small.", "r²SCAN puts europium's filled 4f states too high, so the real gap may be much wider than r²SCAN's.", "r²SCAN can choose the wrong magnetic order, or give one to a crystal that really has none."], "caution": "Some of these results are doubtful; see the notes after them.", "structure": {"cell": {"a": 6.933, "c": 10.7}, "sites": [["K", "2a", 0, 0, 0], ["Eu", "2c", "1/3", "2/3", 0], ["P", "6k", 0.4304, 0.0746, 0.25], ["O", "6k", 0.449, 0.3142, 0.25], ["O", "12l", 0.0401, 0.3649, 0.1306]], "relaxed_in": "r²SCAN", "starting_structure": "a guess, made by putting other elements into another crystal's structure, and relaxing or resizing it with learned potentials"}, "values": {"electron_mass_mₑ": 0.53, "electron_masses_by_direction_mₑ": {"in the ab plane": 0.52, "along c": 0.57}, "electron_density_of_states_mass_mₑ": 0.34, "effective_density_of_conduction_states_at_300_K_per_cm3": 4.9e+18, "conduction_bottom_at": "Γ", "distance_to_the_next_conduction_band_of_its_spin_eV": 1.07, "distance_to_the_conduction_bottom_of_the_other_spin_eV": 0.11, "hole_mass_mₑ": "over 50", "hole_masses_by_direction_mₑ": {"in the ab plane": "over 50", "along c": 40}, "hole_density_of_states_mass_mₑ": 35, "effective_density_of_valence_states_at_300_K_per_cm3": 5.2e+21, "valence_top_at": "K", "distance_to_the_next_valence_band_of_its_spin_eV": 0.0, "distance_to_the_valence_top_of_the_other_spin_eV": "over 3"}, "ground_state": {"method": "r²SCAN", "program": "dft", "energy_above_hull_meV_per_atom": 38, "magnetic_order": "ferromagnetic", "kind_of_order_is_decided_in_this_method": false}, "notes_on_the_results": {"notes": ["The valence band comes within 0.02 eV of its top at Γ too.", "Holes, whose edge lies at K: 2400 mₑ in the ab plane and 40.5 along c, with a harmonic mean of 120. Their band comes within 0.02 eV of that edge at Γ, where the gap counts as direct. Their density-of-states mass, that of one band with both spins which would hold as many carriers as all their valleys do, is 34.9 mₑ. At the edge's own wavevector, the next band of its spin lies 0.01 eV lower. Among the states within 0.1 eV of the edge, that vertical distance falls to zero. The other spin's edge lies about 5.30 eV lower.", "The gap of these bands, 0.39 eV, is well under HSE06's, 2.62, so their edges may be other states than the real ones, or have other shapes.", "The remaining notes are on the crystal's structure and ground state.", "Going by its formulas, the lowest mixture of competing phases holds more trivalent Eu than the crystal does. r²SCAN binds that ion too weakly, and so puts the crystal too low against that mixture.", "The magnetic order is undecided, since the lowest states are too close to rank with confidence.", "The gap depends on the order: in r²SCAN and on the same k-points, another state, with opposed spins and no net moment, has a gap that is 0.07 eV wider."]}, "run_times": {"this_property": ["r²SCAN single point with band energies, 6 runs (28 atoms, 108 k-points, spin-polarised): from 26 s (bands at 21 k-points) to 4.1 min (bands at 320 k-points) on 16 vCPUs, summing to 11 min.", "BoltzTraP2, band interpolation and Boltzmann transport (28 atoms, 16 bands, 99 irreducible k-points): 6 s on 4 vCPUs (AMD EPYC).", "Together these used 2.8 vCPU-hours."]}}